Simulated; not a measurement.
{"formula": "Rh2PtAl", "space_group": "Cmmm", "property": "electric field gradients and quadrupole couplings", "method": {"name": "r²SCAN", "program": "dft", "known_error": "These runs use's own PAW data, which differ from the ground state's."}, "notes": ["The gradients are for atoms at rest. Vzz is the tensor's principal value of largest size. A coupling is the size of eQVzz/h, for the isotope's tabulated quadrupole moment Q (Stone, IAEA, INDC(NDS)-0833, 2021).", "Spin–orbit coupling is left out, which can move the gradients at and beside Pt. In our tests it moved some heavy elements' by next to nothing, and Bi's in Bi₂Se₃ by over half.", "We haven't compared a gradient at Pt with measurement, so the known error doesn't cover it."], "caution": "Some of these results are doubtful; see the notes after them.", "structure": {"cell": {"a": 5.521, "b": 7.297, "c": 2.787}, "sites": [["Rh", "4e", 0.25, 0.25, 0], ["Pt", "2c", 0.5, 0, 0.5], ["Al", "2d", 0, 0, 0.5]], "relaxed_in": "r²SCAN", "starting_structure": "a calculated one from the Alexandria database"}, "values": {"sites": {"Rh": {"Vzz_1e21_V_per_m2": 4.29, "asymmetry": 0.61}, "Pt": {"Vzz_1e21_V_per_m2": 10.8, "asymmetry": 0.9, "Vzz_axis": "along c (towards a neighbouring Pt)"}, "Al": {"Vzz_1e21_V_per_m2": -0.89, "asymmetry": 0.21, "isotope": "27Al", "quadrupole_coupling_size_MHz": 3.17, "highest_NQR_line_MHz": 0.942}}}, "ground_state": {"method": "r²SCAN", "program": "dft", "energy_above_hull_meV_per_atom": 74, "magnetic_order": "none"}, "notes_on_the_results": {"notes": ["By Löwdin's projections in the DFT code, Pt's d orbitals hold 8.84 electrons, and dxy + dx²−y² − (dxz + dyz)/2 − dz² is +0.11, with z along the axis of Vzz. These counts move charge from anions to cations, so they compare only between sites with like neighbours, and to about 0.03 electron. A positive imbalance makes Vzz more positive, but uneven p orbitals, which aren't counted, often outweigh it.", "The gradient at Pt is what is left of large parts that cancel.", "At Rh and Al, a coarser mesh of k-points may change the gradient by up to a quarter, or by 0.04 × 10²¹ V/m² where it is small.", "Where the asymmetry is near 1, Vzz's sign and axis say little."]}, "run_times": {"this_property": ["r²SCAN single point with electric field gradients (4 atoms, 17,640 k-points): 72 s on 4 vCPUs (Intel Xeon).", "r²SCAN single point with electric field gradients on a coarser k-mesh as a check (4 atoms, 6,750 k-points): 53 s on 4 vCPUs (Intel Xeon).", "r²SCAN single point (4 atoms, 3,744 k-points): 39 s on 4 vCPUs (Intel Xeon).", "Together these used 11 vCPU-minutes."]}}